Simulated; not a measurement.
{"material": "amorphous SiO₂/largely crystalline HfO₂ with an oxide layer of 75% Ta and 25% Gd", "family": "dipole layers between amorphous silica and largely crystalline hafnia", "design": {"dopant": "Gd", "codopant": "Ta", "share": 75}, "added_cations_1e14_per_cm2": {"Gd": 1.81, "Ta": 5.44}, "method": "Learned potentials made this structure. NEP89 quenched the two films, and PET-MAD relaxed them, and then, with every mass set to 25 u, melted the middle of the stack at 5000 K, held it at 3200 K for 4.5 ps, cooled it to 1400 K in 9 ps and then to 100 K, and relaxed it. r²SCAN in VASP at 420 eV (PAW, Γ point, dipole correction) then relaxed it for up to 12 steps, towards 0.12 eV/Å. Atoms tagged 0 stayed where the potentials put them, and those tagged 2 moved as one body. A threshold shift is the vacuum step of a blank, which is the same stack with a layer of HfO₂, less this stack's. The learned potential is poor for open 4f shells, so it melted Y in place of Gd, and only the DFT relaxation tells the two apart. There Gd is trivalent, with its 4f electrons held in the core, so their levels are left out of the gap. Our DFT code has no PAW file of Eu, Gd or Yb with 4f in the core, so VASP calculated these cells. The undoped ones are our DFT code's.", "check_against_measurements": "This method missed its check: for six elements, differences between mean shifts were 0.32 V off, where 0.25 was allowed and predicting no change gives 0.44. That supports a large change's direction, and not its size. The other quantities are unchecked. Measured with Gd alone, in other stacks: about −0.35 V from a cap of unknown dose, though +0.11 V without the gate's silicon overlayer (Caraveo-Frescas et al., Applied Physics Letters, 2012).", "limits": "There is no silicon channel, gate metal or fixed charge, and the layer was put at the interface by hand. The potentials have no explicit long-range electrostatics. PET-MAD's energies favour large dipoles more than r²SCAN's do, so it probably exaggerates differences between layers. The slab's free faces can set its gap. The melt's height is fixed by an assumed volume for each oxide, which the added thickness mostly repeats.", "note": "This is one small glass. Its step scatters from glass to glass by 0.6 to 1.2 V, depending on the layer, so only the mean of many is a prediction. A state's shares are of its weight inside VASP's PAW spheres, and another division would give other shares.", "zero_of_the_shifts": "The blank only adds HfO₂ to HfO₂, which should shift nothing, yet its vacuum step lies 0.26 ± 0.05 V from that of the stack with no layer, for an unknown cause. So the zero of these shifts is unsure by about that much, and those from the blank were mostly more negative than the measured ones. This layer's mean shift is negative from the blank and positive from the stack with no layer, so the calculation doesn't show which way it moves a threshold.", "threshold_shift_of_all_cells_V": {"mean": -0.2, "standard_error": 0.069, "cells": 125, "mean_from_the_stack_with_no_layer": 0.067}, "r2SCAN": {"vacuum_step_hafnia_less_silica_eV": -2.091, "slab_gap_eV": 3.568, "highest_filled_state_shares": {"Si": 0.01, "O": 0.98, "Hf": 0.0, "Ta": 0.01, "Gd": 0.0}, "lowest_empty_state_shares": {"Si": 0.01, "O": 0.13, "Hf": 0.03, "Ta": 0.8, "Gd": 0.03}, "threshold_shift_V": -0.311, "largest_force_left_eV_per_angstrom": 0.177, "dopants": {"Gd": {"effective_coordination_number": 4.95, "oxygen_bond_angstrom": 2.256, "share_of_its_oxygens_on_Si": 0.36, "share_of_its_oxygens_on_Hf": 0.27}, "Ta": {"effective_coordination_number": 4.54, "oxygen_bond_angstrom": 1.928, "share_of_its_oxygens_on_Si": 0.36, "share_of_its_oxygens_on_Hf": 0.32}}, "Si_O_Si_bridges": 44, "oxygens_on_one_Si": 9, "O_O_bonds": 0}, "structure_from_the_learned_potentials": {"cell_angstrom": [10.5, 10.5, 30.0], "elements": "Si O O O O O Si Si Si O O Si O O O O Si O Si O O Si Si O O O Si O O Si O O Si Si O Si O Si O O Si Si Si O O O O O Si O O O O O O O O O Si O O O Si O Si O Si O O O Si O Hf Hf Hf O O O O O O O O O O O O Hf Hf Hf O O Hf Hf Hf O Hf Hf O Hf Hf O O O O O Hf O O O Hf Hf O Hf O O O Hf O Hf O O O O O O O O Hf O O O O O O Hf Hf Hf O Hf O O O O O O Ta O O O O O Ta O O Gd Ta O Gd O Ta O Ta O O Ta O O O O", "tags": "11100010111010010101100000010100011110001100100101010010101101101001010122221122211221111112112221212121112211112111221221111222221221212221112211111111111111111111111111", "positions_angstrom": [[7.601, 4.969, 11.274], [8.772, 5.331, 10.19], [4.552, 9.841, 10.273], [1.648, 9.165, 5.875], [3.771, 7.743, 5.497], [7.476, 1.032, 6.138], [3.167, 2.36, 12.383], [8.667, 5.42, 8.551], [9.102, 3.948, 13.904], [2.369, 1.18, 11.657], [6.875, 3.614, 10.843], [5.131, 8.196, 6.284], [0.318, 0.228, 13.026], [7.151, 5.95, 8.431], [3.136, 3.356, 7.44], [6.697, 9.008, 12.87], [9.757, 3.975, 6.529], [10.394, 4.818, 14.415], [4.71, 3.02, 7.412], [4.548, 2.646, 11.593], [1.954, 4.305, 9.64], [0.182, 9.459, 6.491], [2.316, 7.725, 6.193], [6.136, 0.165, 8.16], [9.752, 8.157, 6.154], [8.655, 4.036, 7.717], [6.038, 0.501, 6.6], [2.024, 9.15, 11.492], [9.465, 2.635, 5.724], [2.233, 4.857, 11.17], [4.958, 1.707, 6.474], [1.26, 6.576, 5.774], [10.224, 6.617, 6.339], [3.672, 8.868, 11.295], [8.077, 3.97, 15.196], [5.686, 2.576, 10.456], [6.409, 6.034, 11.574], [5.891, 5.716, 7.442], [1.317, 1.88, 8.742], [0.708, 3.971, 7.246], [6.01, 10.287, 9.734], [4.894, 6.05, 12.19], [0.189, 0.71, 8.901], [9.818, 6.382, 7.91], [8.407, 0.288, 12.039], [0.458, 9.828, 8.067], [9.933, 0.17, 5.775], [6.388, 1.152, 10.508], [9.016, 1.282, 6.491], [2.174, 3.621, 12.233], [6.062, 6.858, 6.268], [0.175, 0.315, 10.451], [9.345, 1.273, 8.112], [4.539, 5.926, 8.334], [3.527, 7.644, 10.142], [2.402, 7.455, 7.803], [9.006, 8.183, 11.88], [9.585, 5.311, 5.6], [1.231, 0.057, 11.674], [3.821, 5.302, 11.275], [4.741, 8.423, 7.855], [4.076, 9.87, 12.724], [9.325, 0.862, 13.222], [5.104, 2.772, 8.957], [7.858, 9.275, 11.731], [5.697, 9.625, 5.778], [1.774, 3.389, 8.311], [1.18, 5.96, 11.617], [5.662, 4.224, 6.842], [8.528, 4.887, 12.661], [3.788, 7.325, 8.61], [7.152, 9.244, 10.255], [4.404, 4.51, 24.063], [7.905, 9.762, 24.081], [6.154, 1.845, 22.966], [7.904, 0.73, 22.689], [2.68, 9.923, 20.579], [6.194, 9.882, 20.511], [6.156, 8.468, 24.45], [4.406, 3.257, 22.478], [7.908, 8.512, 22.496], [7.929, 4.859, 18.511], [6.155, 1.541, 16.302], [6.152, 5.657, 24.496], [6.151, 0.411, 24.502], [0.951, 4.932, 18.843], [6.17, 2.115, 20.874], [2.634, 6.084, 19.114], [4.361, 8.783, 20.382], [6.165, 6.023, 19.059], [6.133, 7.311, 20.794], [4.404, 0.729, 22.681], [9.712, 6.094, 19.11], [0.918, 3.53, 20.371], [4.404, 9.764, 24.078], [0.904, 0.731, 22.682], [0.904, 4.511, 24.069], [7.935, 3.416, 20.33], [4.407, 8.509, 22.495], [6.058, 0.914, 19.172], [7.903, 4.509, 24.067], [2.655, 4.664, 20.64], [2.654, 0.414, 24.499], [8.18, 6.716, 14.977], [4.474, 2.173, 18.945], [2.707, 7.386, 20.762], [2.656, 7.1, 22.976], [9.651, 3.218, 24.442], [9.689, 2.118, 20.793], [9.843, 5.857, 16.92], [4.408, 3.565, 20.389], [0.897, 8.815, 20.305], [9.657, 8.47, 24.452], [7.854, 8.609, 20.392], [9.6, 4.642, 20.526], [1.005, 10.21, 18.788], [7.905, 5.985, 22.683], [9.654, 1.848, 22.97], [9.438, 9.863, 20.192], [9.656, 7.101, 22.977], [2.656, 5.658, 24.496], [2.636, 2.13, 20.777], [4.321, 10.14, 18.672], [9.63, 7.375, 20.823], [4.384, 4.984, 18.864], [2.656, 3.218, 24.434], [0.9, 3.258, 22.484], [9.656, 0.413, 24.503], [2.654, 1.847, 22.965], [7.904, 3.258, 22.481], [0.742, 7.379, 14.808], [9.654, 5.658, 24.496], [0.906, 5.982, 22.682], [0.887, 7.417, 18.893], [0.905, 8.508, 22.495], [9.83, 0.945, 18.955], [0.904, 9.765, 24.077], [6.155, 7.1, 22.975], [6.153, 3.216, 24.436], [2.648, 0.944, 19.043], [6.251, 4.603, 20.509], [2.618, 6.148, 16.891], [4.406, 5.983, 22.678], [2.654, 8.47, 24.449], [2.473, 5.182, 14.643], [2.972, 1.423, 16.932], [4.235, 1.747, 15.686], [6.862, 9.956, 17.912], [0.924, 2.226, 18.815], [4.426, 10.305, 15.282], [4.488, 7.572, 15.183], [6.117, 6.034, 16.833], [1.001, 5.903, 15.737], [4.43, 7.624, 12.41], [3.512, 2.08, 13.962], [5.109, 8.788, 17.042], [4.131, 5.522, 15.424], [9.411, 2.503, 13.293], [10.173, 6.753, 12.831], [6.665, 9.231, 15.466], [5.155, 8.979, 13.928], [7.861, 1.92, 18.939], [7.937, 5.563, 16.272], [8.575, 0.494, 14.6], [9.174, 0.458, 17.152], [7.569, 0.247, 16.19], [4.478, 3.759, 15.946], [4.506, 7.504, 18.761], [4.98, 5.42, 13.712], [7.912, 7.354, 18.822]]}, "structure_after_r2SCAN": {"cell_angstrom": [10.5, 10.5, 30.0], "elements": "Si O O O O O Si Si Si O O Si O O O O Si O Si O O Si Si O O O Si O O Si O O Si Si O Si O Si O O Si Si Si O O O O O Si O O O O O O O O O Si O O O Si O Si O Si O O O Si O Hf Hf Hf O O O O O O O O O O O O Hf Hf Hf O O Hf Hf Hf O Hf Hf O Hf Hf O O O O O Hf O O O Hf Hf O Hf O O O Hf O Hf O O O O O O O O Hf O O O O O O Hf Hf Hf O Hf O O O O O O Ta O O O O O Ta O O Gd Ta O Gd O Ta O Ta O O Ta O O O O", "tags": "11100010111010010101100000010100011110001100100101010010101101101001010122221122211221111112112221212121112211112111221221111222221221212221112211111111111111111111111111", "positions_angstrom": [[7.653, 4.906, 11.23], [8.821, 5.286, 10.166], [4.547, 9.767, 10.219], [1.648, 9.165, 5.875], [3.771, 7.743, 5.497], [7.476, 1.032, 6.138], [3.203, 2.292, 12.351], [8.667, 5.42, 8.551], [9.236, 3.892, 13.781], [2.403, 1.098, 11.651], [6.921, 3.547, 10.825], [5.131, 8.196, 6.284], [0.321, 0.145, 13.004], [7.151, 5.95, 8.431], [3.136, 3.356, 7.44], [6.803, 8.944, 12.74], [9.757, 3.975, 6.529], [10.562, 4.698, 14.285], [4.71, 3.02, 7.412], [4.583, 2.606, 11.585], [1.963, 4.289, 9.638], [0.182, 9.459, 6.491], [2.316, 7.725, 6.193], [6.136, 0.165, 8.16], [9.752, 8.157, 6.154], [8.655, 4.036, 7.717], [6.038, 0.501, 6.6], [2.023, 9.074, 11.501], [9.465, 2.635, 5.724], [2.278, 4.802, 11.16], [4.958, 1.707, 6.474], [1.26, 6.576, 5.774], [10.224, 6.617, 6.339], [3.673, 8.807, 11.258], [8.223, 3.896, 15.087], [5.707, 2.534, 10.436], [6.476, 5.999, 11.466], [5.891, 5.716, 7.442], [1.317, 1.88, 8.742], [0.708, 3.971, 7.246], [5.999, 10.243, 9.703], [4.973, 5.981, 12.097], [0.189, 0.71, 8.901], [9.818, 6.382, 7.91], [8.437, 0.27, 11.934], [0.458, 9.828, 8.067], [9.933, 0.17, 5.775], [6.361, 1.09, 10.516], [9.016, 1.282, 6.491], [2.205, 3.547, 12.201], [6.062, 6.858, 6.268], [0.198, 0.295, 10.447], [9.345, 1.273, 8.112], [4.539, 5.926, 8.334], [3.496, 7.58, 10.14], [2.402, 7.455, 7.803], [9.112, 8.201, 11.709], [9.585, 5.311, 5.6], [1.249, -0.011, 11.655], [3.873, 5.223, 11.231], [4.741, 8.423, 7.855], [4.116, 9.792, 12.646], [9.355, 0.848, 13.108], [5.104, 2.772, 8.957], [7.936, 9.252, 11.586], [5.697, 9.625, 5.778], [1.774, 3.389, 8.311], [1.256, 5.921, 11.627], [5.662, 4.224, 6.842], [8.589, 4.844, 12.6], [3.788, 7.325, 8.61], [7.177, 9.208, 10.15], [4.566, 4.448, 23.728], [8.066, 9.7, 23.746], [6.315, 1.783, 22.631], [8.066, 0.668, 22.354], [2.84, 9.845, 20.306], [6.302, 9.83, 20.279], [6.317, 8.406, 24.115], [4.566, 3.195, 22.143], [8.069, 8.45, 22.161], [8.049, 4.715, 18.272], [6.253, 1.246, 16.47], [6.313, 5.595, 24.16], [6.312, 0.349, 24.167], [1.125, 4.838, 18.535], [6.331, 2.04, 20.523], [2.806, 5.996, 18.874], [4.513, 8.732, 20.116], [6.325, 5.909, 18.849], [6.335, 7.248, 20.483], [4.566, 0.667, 22.346], [9.886, 6.017, 18.859], [1.075, 3.448, 20.058], [4.565, 9.702, 23.743], [1.065, 0.669, 22.347], [1.065, 4.449, 23.733], [8.1, 3.324, 19.999], [4.568, 8.447, 22.159], [6.213, 0.836, 18.855], [8.064, 4.447, 23.731], [2.814, 4.574, 20.347], [2.815, 0.352, 24.164], [8.398, 6.622, 14.739], [4.598, 2.073, 18.648], [2.842, 7.32, 20.481], [2.817, 7.038, 22.64], [9.812, 3.156, 24.106], [9.848, 2.045, 20.484], [9.976, 5.788, 16.725], [4.564, 3.465, 20.079], [1.044, 8.712, 20.015], [9.818, 8.408, 24.116], [7.962, 8.592, 19.985], [9.768, 4.547, 20.221], [1.175, 10.11, 18.541], [8.066, 5.923, 22.348], [9.815, 1.786, 22.635], [9.61, 9.772, 19.927], [9.817, 7.039, 22.641], [2.817, 5.596, 24.161], [2.799, 2.058, 20.482], [4.493, 10.047, 18.4], [9.786, 7.314, 20.496], [4.559, 4.882, 18.596], [2.817, 3.156, 24.099], [1.061, 3.196, 22.149], [9.816, 0.351, 24.168], [2.816, 1.785, 22.629], [8.065, 3.196, 22.146], [0.96, 7.256, 14.698], [9.815, 5.596, 24.161], [1.067, 5.92, 22.347], [1.06, 7.312, 18.611], [1.066, 8.446, 22.159], [10.012, 0.83, 18.7], [1.065, 9.703, 23.742], [6.316, 7.038, 22.639], [6.314, 3.154, 24.1], [2.797, 0.838, 18.8], [6.407, 4.504, 20.261], [2.852, 6.054, 16.711], [4.567, 5.921, 22.342], [2.816, 8.408, 24.113], [2.675, 5.002, 14.539], [3.013, 1.291, 16.708], [4.379, 1.635, 15.599], [7.182, 9.697, 17.921], [1.089, 2.117, 18.544], [4.661, 10.219, 15.136], [4.631, 7.464, 15.008], [6.241, 5.993, 16.621], [1.191, 5.748, 15.585], [4.501, 7.547, 12.328], [3.586, 1.971, 13.915], [5.312, 8.603, 16.86], [4.34, 5.384, 15.322], [9.52, 2.47, 13.117], [10.223, 6.779, 12.777], [6.919, 9.056, 15.366], [5.26, 8.893, 13.784], [8.06, 1.79, 18.632], [8.095, 5.525, 16.093], [8.545, 0.596, 14.485], [9.452, 0.172, 16.922], [7.767, 0.064, 16.113], [4.759, 3.598, 15.795], [4.648, 7.379, 18.575], [5.148, 5.316, 13.593], [8.08, 7.198, 18.505]]}, "run_times": ["melt and quench of 2 cells with the learned potential PET-MAD, 64 runs (170 atoms): 2,797 to 6,468 s each on 4 vCPUs (AMD EPYC, Intel Xeon).", "r²SCAN relaxation in VASP, 127 runs (170 atoms): 1,144 to 11,300 s each on 16 vCPUs (AMD EPYC, Intel Xeon).", "HSE06 single point in VASP, 4 runs (170 atoms): 1,618 to 2,633 s each on 16 vCPUs (AMD EPYC)."]}